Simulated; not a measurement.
{"formula": "Rb3Ag2UCl9", "space_group": "C2/m", "property": "magnetic ground state among collinear orders", "method": {"name": "r²SCAN+U (U = 1 eV on uranium)", "program": "dft", "known_error": "On oxides and halides of Ce and uranium we have tested it on only two measured magnets, which are too few to give its error."}, "notes": ["The moments are spins alone, and a site's is that within a sphere whose radius is about 0.4 of its atom's shortest bond.", "The values with spin–orbit coupling rest on a further run, with no atom moved and the spins started along c. All the others leave it out. A small change in an actinide's spin doesn't show that the coupling matters little.", "The moments on uranium are the spins alone, without the orbital moment, which opposes the spin and is usually as large or larger. The real moments on uranium, and their order, may be quite different, or they may vanish.", "In our tests on UO₂, CeO₂ and CeF₃, the gap in r²SCAN+U was about 1 to 3 eV too narrow (against the measured gaps in Chen and Kaltsoyannis, J. Phys. Chem. C 126, 11426, 2022; Lukens et al., Chemical Science, 2023; and Itoh et al., Journal of Luminescence, 2009)."], "caution": "Some of these results are doubtful; see the notes after them.", "structure": {"cell": {"a": 12.64, "b": 7.67, "c": 9.442, "beta": 91.6}, "sites": [["Rb", "2a", 0, 0, 0], ["Rb", "4i", 0.3303, 0, 0.263], ["Ag", "4i", 0.3276, 0, 0.8428], ["U", "2c", 0, 0, 0.5], ["Cl", "2b", 0, 0.5, 0], ["Cl", "4e", 0.25, 0.25, 0], ["Cl", "4i", 0.1973, 0, 0.6056], ["Cl", "8j", 0.0549, 0.2378, 0.3162]], "relaxed_in": "r²SCAN+U (U = 1 eV on uranium)", "starting_structure": "a calculated one from the Alexandria database"}, "values": {"magnetic_order": "ferromagnetic", "kind_of_order_is_decided_in_this_method": false, "net_moment_μB_per_formula_unit": 2.0, "magnetisation_T": 0.051, "site_moments_μB": {"U": 1.9}, "with_spin_orbit": {"sizes_of_spin_moments_μB": {"U": 1.78}, "net_spin_moment_μB_per_formula_unit": 1.89}, "without_it_on_the_same_k_points": {"sizes_of_spin_moments_μB": {"U": 1.9}, "net_spin_moment_μB_per_formula_unit": 2.0}, "list_of_orders": [{"order": "spins opposed in all of the U–U pairs at 7.39 Å and all at 9.44 Å", "energy_meV_per_magnetic_atom": -2.0}, {"order": "spins opposed in half of the U–U pairs at 7.39 Å and all at 9.44 Å", "energy_meV_per_magnetic_atom": -1.5}, {"order": "spins opposed in half of the U–U pairs at 7.39 Å and none at 9.44 Å", "energy_meV_per_magnetic_atom": -1.4}, {"order": "spins opposed in all of the U–U pairs at 7.39 Å and none at 9.44 Å", "energy_meV_per_magnetic_atom": -1.0}, {"order": "parallel spins", "energy_meV_per_magnetic_atom": 0}]}, "ground_state": {"method": "r²SCAN+U", "program": "dft", "energy_above_hull_meV_per_atom": 29}, "notes_on_the_results": {"notes": ["By their coarse meshes of k-points, the list's energies can be several meV off.", "The crystal's relaxation moved far from the starting structure.", "The crystal's relaxation began in space group P-3m1 with 15 atoms in the primitive cell, and didn't keep that symmetry.", "The magnetic order is undecided, since the lowest states are too close to rank with confidence. One of them has opposed spins and no net moment, and the values are for another.", "No state is clearly lower than this one, of those found from seven collinear starts. The list's distances and energies, per U, are from rougher runs with fewer k-points, on the structure relaxed from parallel spins. With the full k-points, and relaxed only where that promised a gain, the best other state lies 0.1 meV per U lower. That is so slight that parallel spins are shown by convention. The gap depends on the order: in r²SCAN+U and on the same k-points, another state, with opposed spins and no net moment, has a gap that is 0.06 eV wider. The list leaves out further states, from −0.1 up.", "The electrons with a U may settle in several states, and this is the lowest that a search found in this cell. The orbitals with a U have less symmetry than the starting structure, and the atoms were free to follow. An order of f orbitals can distort a crystal far more here than it really does."]}}